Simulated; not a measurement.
{"formula": "SrSn3Cl8", "space_group": "Pm-3m", "property": "refractive index and optical absorption", "method": {"name": "r²SCAN+rVV10 by independent particles, moved to HSE06's gap, without excitons, local fields, phonons or spin–orbit coupling", "program": "dft", "known_error": "In our tests on 54 crystals with direct gaps over 1.2 eV, it missed the refractive index measured below the gap by 3% on average, while Abbe numbers were about a quarter too high, and absorption near the edge was often only half the measured."}, "notes": ["The onsets share the error of HSE06's gap. In our tests on 31 oxides and halides of Zn, Cd, Ga, In, Ge, Sn or Sb, HSE06's gap was nearly always narrower than the measured one, by 0.55 eV on average.", "The remaining notes are on the crystal's structure and ground state.", "The gap of a halide in r²SCAN+rVV10 is typically 25 to 35% too narrow, by our tests."], "caution": "The crystal's structure or ground state is in some doubt; see the notes after the results.", "values": {"refractive_index_at_long_wavelengths": 2.1, "electronic_permittivity": 4.39, "refractive_index_at_589_nm": 2.18, "abbe_number": 19, "onset_of_direct_absorption_at_1_per_μm_eV": 4.33, "onset_above_band_gap_eV": 0.86, "onset_of_direct_absorption_at_10_per_μm_eV": 4.5, "direct_absorption_at_589_nm_per_μm": 0, "efficiency_of_an_ideal_solar_cell_0.5_μm_thick_by_direct_absorption_percent": 0.0}, "structure": {"cell": {"a": 6.886}, "sites": [["Sr", "1a", 0, 0, 0], ["Sn", "3c", 0, 0.5, 0.5], ["Cl", "8g", 0.251, 0.251, 0.251]], "relaxed_in": "r²SCAN+rVV10", "starting_structure": "a calculated one from the Alexandria database"}, "ground_state": {"method": "r²SCAN+rVV10", "program": "dft", "energy_above_hull_meV_per_atom": 59, "magnetic_order": "none"}, "notes_on_the_results": {"notes": ["Every transition is moved up by 0.61 eV, which makes the least direct gap 3.94 eV, as in HSE06. The band gap in HSE06 is 3.47 eV, and without phonons nothing is absorbed between the two.", "The transition across r²SCAN+rVV10's least direct gap, at X, is forbidden or nearly so: its Kane energy 2|p|²/m is under 0.01 eV. The first transition at that point whose mean Kane energy is 1 eV or more lies 0.54 eV higher.", "Direct absorption that is under 1 per μm, but can still matter in a thick piece, begins at the least direct gap of 3.94 eV.", "Up to 11 eV, the mean ε₂, smoothed by 0.1 eV, has peaks of 9.5 at 5.7 eV, 6.4 at 7.2 eV and 3.1 at 10.4 eV.", "Spin–orbit coupling, which is left out, narrows the band gap by 0.05 eV, but hardly changes the least direct one.", "The remaining notes are on the crystal's structure and ground state.", "The crystal's relaxation began in space group R-3m with 12 atoms in the primitive cell, and ended within 0.03 Å of the higher symmetry of space group Pm-3m.", "The crystal's strongest bonds, judged by their lengths, formed layers before its relaxation, and now form a three-dimensional network."]}, "run_times": {"this_property": ["HSE06 single point (12 atoms, 32 k-points): 8 s on 16 vCPUs (AMD EPYC).", "r²SCAN+rVV10 single point with independent-particle optics (12 atoms, 54 k-points, 118 bands, k·p interpolation between the k-points): 83 s on 4 vCPUs (Intel Xeon).", "r²SCAN+rVV10 single point with independent-particle optics (12 atoms, 54 k-points, 1 k-point for the optics, 31 empty bands): 41 s on 4 vCPUs (Intel Xeon).", "Together these used 10 vCPU-minutes."]}}